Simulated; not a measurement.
{"formula": "LaCu4Sb3", "space_group": "P4/mmm", "property": "Mössbauer parameters", "of": {"nucleus": "121Sb"}, "method": {"name": "r²SCAN", "program": "dft", "known_error": "In our tests its isomer shifts missed 16 measured ones by 0.5 mm/s on average, and its quadrupole couplings missed 83 measured ones of various elements, three of them Sb's, by 10% in the median."}, "notes": ["The parameters are for atoms at rest. Velocities are for the γ ray of 37.13 keV. The coupling is eQVzz, for the ground level's tabulated quadrupole moment Q of −543 mb (Stone, IAEA, INDC(NDS)-0833, 2021). A site's number counts its element's sites in the structure's order.", "The isomer shift is against InSb, from the density at the nucleus by a straight line that is fitted to the measured shifts of 16 sites. In our tests that line put InSb itself at +0.47 mm/s, and not at zero. How well it ranks similar crystals hasn't been tested.", "Spin–orbit coupling is left out, which can move the gradients at and beside Sb. In our tests it moved some heavy elements' by next to nothing, and Bi's in Bi₂Se₃ by over half."], "caution": "Some of these results are doubtful; see the notes after them.", "structure": {"cell": {"a": 4.549, "c": 7.971}, "sites": [["La", "1a", 0, 0, 0], ["Cu", "4i", 0, 0.5, 0.3319], ["Sb", "1b", 0, 0, 0.5], ["Sb", "2h", 0.5, 0.5, 0.1772]], "relaxed_in": "r²SCAN", "starting_structure": "a guess, made by putting other elements into a known structure and scaling its cell"}, "values": {"sites": {"Sb1": {"isomer_shift_mm_per_s": 1.92, "quadrupole_coupling_mm_per_s": -0.42, "Vzz_1e21_V_per_m2": 0.97, "asymmetry": 0, "Vzz_axis": "along c"}, "Sb2": {"isomer_shift_mm_per_s": 1.15, "quadrupole_coupling_mm_per_s": -11.37, "Vzz_1e21_V_per_m2": 25.9, "asymmetry": 0, "Vzz_axis": "along c (towards a neighbouring Sb)"}}, "mean_isomer_shift_mm_per_s": 1.41}, "ground_state": {"method": "r²SCAN", "program": "dft", "energy_above_hull_meV_per_atom": 131, "magnetic_order": "none"}, "notes_on_the_results": {"notes": ["At Sb1, a coarser mesh of k-points changes the quadrupole coupling by 0.04 mm/s.", "By Löwdin's projections, Sb1's valence shell holds 1.67 s and 4.19 p electrons, of which the p orbital along the axis of Vzz holds 1.38 electrons, and the two across it 1.41 each on average; Sb2's valence shell holds 1.62 s and 3.82 p electrons, of which the p orbital along the axis of Vzz holds 1.05 electrons, and the two across it 1.38 each on average. These counts move charge from anions to cations, so they compare only between sites with like neighbours, and to about 0.03 electron. In our tests such counts followed large changes of a gradient, but not always those of about 10%. In a few test crystals an s electron was worth about −19 mm/s of shift, and a p electron +1.", "The remaining notes are on the crystal's structure and ground state.", "Another structure of this formula, one built by analogy with a form of LaCu₄P₃, in space group P4/nmm, lies 30 meV per atom below the crystal."]}, "run_times": {"this_property": ["r²SCAN single point with electric field gradients (8 atoms, 2,268 k-points): 17 s on 16 vCPUs (AMD EPYC).", "r²SCAN single point with electric field gradients (8 atoms, 1,152 k-points): 33 s on 4 vCPUs (AMD EPYC).", "r²SCAN single point (8 atoms, 512 k-points): 22 s on 4 vCPUs (AMD EPYC).", "Together these used 8.2 vCPU-minutes."]}}